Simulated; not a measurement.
{"formula": "YZrZn2", "space_group": "P4/mmm", "property": "magnetic moments under pressure", "method": {"name": "r²SCAN, from cells of slightly less and more volume with the shape and atoms relaxed, at 0 K", "program": "dft", "known_error": "In our tests of r²SCAN on three strongly magnetic metals, the net moment's fall with pressure was within 12% of the measured one in two of them, but three times too small in YFe₂, and in 29 crystals whose d ln m/d ln V was 1 or more, another meta-GGA found no magnetic order in half, and typically differed by a factor of two in the rest."}, "caution": "The crystal's structure or ground state is in some doubt; see the notes after the results.", "structure": {"cell": {"a": 3.438, "c": 6.879}, "sites": [["Y", "1a", 0, 0, 0], ["Zr", "1b", 0, 0, 0.5], ["Zn", "2h", 0.5, 0.5, 0.274]], "relaxed_in": "r²SCAN", "starting_structure": "a calculated one from the Alexandria database"}, "values": {"log_moment_slope_with_log_volume": null, "hydrostatic_bulk_modulus_GPa": 81.7}, "ground_state": {"method": "r²SCAN", "program": "dft", "energy_above_hull_meV_per_atom": 31, "magnetic_order": "antiferromagnetic", "kind_of_order_is_decided_in_this_method": false}, "notes_on_the_results": {"notes": ["With 2% less and more volume (steps of 0.02 in ln V), and the shape and atoms relaxed, in the same magnetic order, the pressure changes by +1.63 and −1.64 GPa, which is a bulk modulus of 81.7 GPa. Each 1% of volume changes a by 0.41% and c by 0.19%.", "The moments are lost when squeezed, so no slope is given. From the squeezed cell to the stretched one, the integral of the spin density's size is 0.000, 0.136 and 0.150 μB per atom.", "The remaining notes are on the crystal's structure and ground state.", "The magnetic order is undecided, since the lowest states are too close to rank with confidence. DFT often gives a metal weak moments that the real one lacks, so this one's may not be real.", "In its magnetic order, a distortion strains the crystal by up to 0.2%, which is averaged out in the structure that is given."]}, "run_times": {"this_property": ["r²SCAN relaxation in a fixed cell, 10 runs (8 atoms, 500 k-points, spin-polarised): from 14 s (1 step) to 33 s (5 steps) on 16 vCPUs (AMD EPYC), summing to 3.9 min."]}}